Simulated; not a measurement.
{"formula": "Ba2RhAg", "space_group": "Amm2", "property": "electric field gradients and quadrupole couplings", "method": {"name": "r²SCAN", "program": "dft", "known_error": "In our tests on 74 crystals, 83 quadrupole couplings of various elements lay typically 10% from the measured ones, and within 25% four times in five, though small ones can be far off."}, "notes": ["The gradients are for atoms at rest. Vzz is the tensor's principal value of largest size. A coupling is the size of eQVzz/h, for the isotope's tabulated quadrupole moment Q (Stone, IAEA, INDC(NDS)-0833, 2021). A site's number counts its element's sites in the structure's order."], "caution": "Some of these results are doubtful; see the notes after them.", "values": {"sites": {"Ba1": {"Vzz_1e21_V_per_m2": 3.78, "asymmetry": 0.98, "isotope": "137Ba", "quadrupole_coupling_size_MHz": 21.6, "highest_NQR_line_MHz": 12.4}, "Ba2": {"Vzz_1e21_V_per_m2": -5.6, "asymmetry": 0.28, "Vzz_axis": "along b", "isotope": "137Ba", "quadrupole_coupling_size_MHz": 32.0, "highest_NQR_line_MHz": 16.2}, "Rh": {"Vzz_1e21_V_per_m2": 3.58, "asymmetry": 0.68}, "Ag": {"Vzz_1e21_V_per_m2": -10.7, "asymmetry": 0.95}}}, "structure": {"cell": {"a": 4.723, "b": 4.569, "c": 11.746}, "sites": [["Ba", "2a", 0, 0, 0], ["Ba", "2b", 0.5, 0, 0.2779], ["Rh", "2a", 0, 0, 0.6995], ["Ag", "2b", 0.5, 0, 0.5781]], "relaxed_in": "r²SCAN", "starting_structure": "a calculated one from the Alexandria database"}, "ground_state": {"method": "r²SCAN", "program": "dft", "energy_above_hull_meV_per_atom": 47, "magnetic_order": "none"}, "notes_on_the_results": {"notes": ["At Rh and Ag, a coarser mesh of k-points may change the gradient by up to a quarter, or by 0.04 × 10²¹ V/m² where it is small.", "Where the asymmetry is near 1, Vzz's sign and axis say little."]}, "run_times": {"this_property": ["r²SCAN single point with electric field gradients, 2 runs (4 atoms): 28 s (3,240 k-points) and 61 s (8,320 k-points) on 16 vCPUs (Intel Xeon)."]}}